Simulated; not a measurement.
{"formula": "NiPtSnO6", "space_group": "P4_2nm", "property": "relaxed structure and formation energy", "method": {"name": "r²SCAN+U (U = 2.4 eV on Ni)", "program": "our DFT code", "known_error": "On oxides and halides with a U in our tests, it missed measured formation enthalpies by 0.03 eV per atom and volumes by 1% on average. Its competing phases and elements may have used any of our builds. Put on one zero, their energies agreed within 0.13 meV per atom in nine of ten, but about one magnetic run in fifty ended in another state."}, "notes": ["A learned potential took the relaxation's first steps, and DFT finished it. No distortion of lower symmetry was looked for, except any that an order of spins or orbitals brings, so the crystal may be unstable against one.", "The values with spin–orbit coupling rest on a further run, with no atom moved and the spins started along c. All the others leave it out. In our tests on six compounds, our DFT code and VASP differed by 0.01 eV per atom on average in the coupling's effect on the formation energy.", "The hull is built from a list of measured and predicted phases of these elements, in the same method. Most of those were relaxed by a learned potential and then loosely by DFT, which in a few left the potential's cell as it was.", "The energies of the metals with a U, and of O₂, F₂ and Cl₂, each have a shift that is fitted to measured formation enthalpies.", "A label such as O1 counts that element's sites, in the structure's order.", "Our list of phases has no other structure of this formula, so none was compared.", "The magnetic orders were compared without spin–orbit coupling, which is strong on Pt, and can change which is lowest.", "r²SCAN+U can choose the wrong magnetic order, or give one to a crystal that really has none."], "caution": "Some of these results are doubtful; see the notes after them.", "values": {"formation_energy_eV_per_atom": -1.086, "energy_above_hull_meV_per_atom": 89, "band_gap_eV": 0.0, "states_at_fermi_level_per_eV_per_atom": 0.18, "unenhanced_sommerfeld_coefficient_mJ_per_K2_per_mol_of_atoms": 0.43, "density_g_per_cm3": 7.83, "volume_Å3_per_atom": 11.04, "magnetic_order": "antiferromagnetic", "kind_of_order_is_decided_in_this_method": true, "net_moment_μB_per_formula_unit": 0.0, "formation_energy_with_spin_orbit_eV_per_atom": -1.099, "band_gap_with_spin_orbit_eV": 0.0, "states_at_fermi_level_with_spin_orbit_per_eV_per_atom": 0.18, "dimensions_of_bonding": 3, "is_polar": true, "nearest_neighbours_Å": {"Pt–O": 1.92, "Ni–O": 1.99, "Sn–O": 2.03}, "neighbours": {"Ni": "6 O (2 at 1.99, 2 at 2.01 and 2 at 2.04 Å) [NiO₆ octahedron, angles 75 to 102°]", "Pt": "6 O (2 at 1.92, 2 at 1.96 and 2 at 1.97 Å) [PtO₆ octahedron, angles 76 to 102°]", "Sn": "6 O (2 at 2.03, 2 at 2.06 and 2 at 2.07 Å) [SnO₆ octahedron, angles 75 to 102°]", "O1": "1 Pt at 1.97 Å, 1 Ni at 2.01 Å and 1 Sn at 2.03 Å", "O2": "1 Pt at 1.96 Å, 1 Ni at 1.99 Å and 1 Sn at 2.07 Å", "O3": "1 Pt at 1.92 Å, 1 Ni at 2.04 Å and 1 Sn at 2.06 Å"}, "shortest_distances_of_other_pairs_Å": {"Ni–Sn": 3.12, "Pt–Sn": 3.13, "Ni–Pt": 3.15}, "lowest_mixture_of_other_formulas": [{"formula": "PtO2", "space_group": "Pnnm", "share_of_atoms": 0.333, "formation_energy_eV_per_atom": -0.724, "structure_is_from": "the Materials Project"}, {"formula": "SnO2", "space_group": "P4_2/mnm", "share_of_atoms": 0.333, "formation_energy_eV_per_atom": -1.968, "structure_is_from": "the Materials Project"}, {"formula": "Ni7O8", "space_group": "Fm-3m", "share_of_atoms": 0.238, "formation_energy_eV_per_atom": -1.166, "structure_is_from": "our own calculations"}, {"formula": "O2", "share_of_atoms": 0.095}], "energy_above_that_mixture_meV_per_atom": 89}, "structure": {"cell": {"a": 4.595, "c": 9.411}, "sites": [["Ni", "2a", 0, 0, 0], ["Pt", "2a", 0, 0, 0.335], ["Sn", "2a", 0, 0, 0.668], ["O", "4c", 0.1875, 0.1875, 0.1702], ["O", "4c", 0.1945, 0.1945, 0.4943], ["O", "4c", 0.204, 0.204, 0.8357]], "relaxed_in": "r²SCAN+U (U = 2.4 eV on Ni)", "before_relaxation": {"source": "a calculated one from the Alexandria database", "space_group": "P4_2nm", "cell": {"a": 4.678, "c": 9.53}, "sites": [["Ni", "2a", 0, 0, 0], ["Pt", "2a", 0, 0, 0.3347], ["Sn", "2a", 0, 0, 0.6687], ["O", "4c", 0.1873, 0.1873, 0.1711], ["O", "4c", 0.1931, 0.1931, 0.4942], ["O", "4c", 0.2038, 0.2038, 0.8366]]}}, "notes_on_the_results": {"notes": ["The states at the Fermi level are averaged over about 0.1 eV. Its bands overlap so little that this average may be what gives it most of them, so they and the Sommerfeld coefficient are only rough.", "Through its 6 O, Ni shares edges with 1 Pt and 1 Sn, and corners with 4 Pt and 4 Sn. Through its 6 O, Pt shares edges with 1 Ni and 1 Sn, and corners with 4 Ni and 4 Sn. Through its 6 O, Sn shares edges with 1 Ni and 1 Pt, and corners with 4 Ni and 4 Pt.", "The formation energy is relative to Ni's fitted energy, fcc Pt, grey Sn and O₂'s fitted energy.", "Occupations of the d shells' natural orbitals, out of 1 for each spin, with U = 2.4 eV on Ni: Ni, majority 1.00, 0.99 × 2, 0.96, 0.95 and minority 0.99, 0.98, 0.96, 0.18, 0.16.", "The electrons with a U may settle in several states, and this is the lowest that a search found in this cell.", "Any gap is under 0.05 eV, as the valence and conduction bands touch or nearly do. They are at most 0.01 eV apart.", "With spin–orbit coupling any gap is at most 0.03 eV.", "The crystal comes out as a metal with its U, which suits insulators: a U favours moments, and an order of charges or orbitals that would open a gap can be missed."]}, "run_times": {"relaxation_and_ground_state": ["The learned potential PET-OMat, first guess at the structure, which DFT may not use (18 atoms): 9 s on 4 vCPUs (Intel Xeon).", "Our DFT code, r²SCAN+U single point, 12 runs: from 15 s (18 atoms, 100 k-points, light settings) to 38 s (18 atoms, 100 k-points, spin-polarised, light settings) on 4 vCPUs (AMD EPYC), summing to 5.8 min.", "Our DFT code, r²SCAN+U single point, 15 runs (spin-polarised): from 18 s (36 atoms, 75 k-points, light settings) to 1.9 min (36 atoms, 256 k-points) on 16 vCPUs (AMD EPYC), summing to 9.9 min.", "Our DFT code, r²SCAN+U search for the lowest filling of the orbitals, 2 runs (spin-polarised, light settings): 42 s (36 atoms, 9 k-points) and 53 s (18 atoms, 16 k-points) on 4 vCPUs (AMD EPYC).", "Our DFT code, r²SCAN+U relaxation, 7 runs: from 25 s (18 atoms, 192 k-points, 7 steps) to 2.4 min (36 atoms, 100 k-points, spin-polarised, 6 steps) on 16 vCPUs, summing to 7.3 min.", "Our DFT code, r²SCAN+U single point (18 atoms, 100 k-points, spin-polarised, light settings): 33 s on 4 vCPUs (AMD EPYC).", "Our DFT code, r²SCAN+U single point with band energies, 3 runs (36 atoms, 243 k-points, spin-polarised): from 76 s (bands at 31 k-points) to 3.3 min (bands at 187 k-points) on 16 vCPUs (AMD EPYC), summing to 5.9 min.", "Our DFT code, r²SCAN+U single point with density of states (36 atoms, 75 k-points, 600-point k-mesh for the density of states, spin-polarised): 1.8 min on 16 vCPUs (AMD EPYC).", "Our DFT code, r²SCAN+U+SOC single point with density of states (36 atoms, 75 k-points, 600-point k-mesh for the density of states): 18 min on 16 vCPUs (AMD EPYC).", "Our DFT code, r²SCAN+U+SOC single point with band energies (36 atoms, 75 k-points, bands at 12 k-points): 7.0 min on 16 vCPUs (AMD EPYC).", "Together these used 14 vCPU-hours."]}}